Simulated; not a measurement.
{"material": "amorphous TiO₂", "defect": "As in place of Ti", "method": "These results are calculated by density functional theory, in the hybrid HSE06 unless a key names another functional. The film is modelled by 6 periodic cells, with no surface, which were chosen from 8 for a low energy and a wide gap. First the learned potential PET-MAD-S 1.6 quenched them from the melt at about 50 K/ps, with springs to keep hot anions from pairing. r²SCAN then aged each by keeping whichever of over 100 local disturbances lowered it, and r²SCAN+rVV10 relaxed it to zero stress. Plain r²SCAN then relaxed its atoms once more. Each site is a random Ti atom of a cell. The film only relaxes about the defect, and isn't melted or annealed with it, so an impurity that was there during growth may be bonded otherwise. Our plane-wave PAW DFT code relaxed each charge at fixed volume and spin, first in r²SCAN (500 eV) from distorted starts and from the neighbouring charges' structures, and then in HSE06 (450 eV) from the best of those, at Γ. Spin–orbit coupling and zero-point motion are left out. Charged cells have Kumagai and Oba's correction, and vertical levels that of Gake et al., both in our own code, with the film's dielectric constants from perturbation theory in r²SCAN, at Γ in one to three of its cells.", "known_error": "In our tests, mostly on vacancies, H and main-group guests in oxides and nitrides, a site's thermodynamic level in HSE06 moved by 0.05 eV in VASP at the same structures (root mean square), by 0.2 in a cell four times as large, and by 0.2 with 60% more starts, which moved a mean of six sites by 0.1. Most hardly moved, and a few by 1 eV or more. Those starts moved HSE06's vertical levels by 0.4 eV, and formation energies in both HSE06 and r²SCAN by 0.2, apart from two sites in Si₃N₄. Where we compared them, HSE06's gaps of such cells lay from about 1.5 eV under measured ones (SiO₂ and AlN) to about 1 over (Nb₂O₅), so whether a level near an edge is in a real film's gap isn't settled.", "check_against_measurements": "In HSE06, eleven vertical levels in amorphous oxides were 0.9 eV from measured absorption, photoemission and detrapping energies (root mean square), which misses our bar of 0.6, though an absorption also has the attraction that these leave out. The error in a change was 1.2 eV, against 2.1 for predicting none. HSE06's thermodynamic levels in two silicate glasses failed against redox potentials in melts: under 80% of pairs were in order, and changes were worse than predicting none. A melt compensates each charge and these cells don't, and the errors follow the defect's charge, by about 1 eV for each unit.", "definitions": "A level is the Fermi level at which two relaxed charges are equal in energy, whatever barrier lies between them. A vertical level keeps the atoms of its first charge, and has no attraction between electron and hole. Each method's edges are its own highest filled and lowest empty levels of the same cell with nothing added. They can be tail states, and they and the film's own traps can lie on the miscoordinated atoms that a fast quench leaves. U is the level at which a charge gains an electron less that at which it loses one. It is given only at sites where every carrier is on or beside the defect, and the spin on the As changes in both steps with no bond between anions made or broken, so its mean needn't be the difference of the mean levels. A carrier counts as spread if under about half of it lies in a sphere of 15 atoms' volume. So small a cell can't hold a shallow, hydrogen-like state. A state with no unpaired electron is spin-restricted. Each method has its own state of each charge, which is the lowest that it found, except that one with a spread carrier has to be 0.7 eV lower to count, and one with a carrier trapped elsewhere 0.5 eV. Charges that weren't tried can be lower, as the film itself can trap further carriers. A bond is any contact within 0.45 Å of the covalent radii's sum that no third atom bridges at over 80°. Formation energies have the Fermi level at the method's own valence edge, and exchange atoms with black As and ω-Ti. They leave out what the glass itself gained, where undoing the defect shows a gain. If the As held all the change, its formal valence would be the charge plus 4. An atom's spin or share is that in its Voronoi cell.", "charges_tried": ["+1", "0", "−1"], "site": "4 of 6", "place_angstrom": [5.2, 2.29, 5.07], "bonds_of_the_Ti_that_was_there_in_r2scan": "O at 1.84, O at 1.87, O at 1.90, O at 1.99, O at 2.05, O at 2.43 Å", "the_host_cells_atoms_by_number_of_bonds_in_r2scan": {"O": {"2": 16, "3": 46, "4": 10}, "Ti": {"4": 2, "5": 7, "6": 22, "7": 5}}, "structure_before_relaxing_made_from_the_r2scan_host": {"lattice_angstrom": [[10.589, 0.21, 0.247], [0.209, 10.843, 0.093], [0.248, 0.098, 10.787]], "positions_angstrom": {"O1": [4.36, 4.48, 0.69], "O2": [4.4, 3.55, 3.91], "O3": [6.6, 5.68, 9.8], "O4": [8.26, 1.69, 6.59], "O5": [0.23, 1.23, 9.55], "O6": [7.53, 3.65, 0.26], "O7": [5.27, 7.75, 9.95], "O8": [6.3, 8.4, 4.4], "O9": [2.71, 1.0, 9.96], "O10": [9.65, 1.86, 1.42], "O11": [5.15, 6.38, 3.42], "O12": [9.17, 4.1, 5.79], "O13": [9.73, 1.47, 4.36], "O14": [2.16, 7.64, 7.29], "O15": [6.7, 1.44, 4.33], "O16": [5.92, 8.26, 1.43], "O17": [1.65, 4.91, 0.65], "O18": [1.21, 3.0, 5.16], "O19": [9.97, 8.36, 7.82], "O20": [5.02, 11.01, 8.32], "O21": [1.53, 2.36, 2.55], "O22": [9.52, 4.67, 0.93], "O23": [6.15, 6.33, 6.13], "O24": [5.36, 10.74, 5.59], "O25": [3.48, 8.51, 4.7], "O26": [8.58, 3.46, 3.26], "O27": [1.55, 10.95, 1.4], "O28": [8.72, 2.81, 9.04], "O29": [8.7, 8.13, 2.75], "O30": [2.65, 4.91, 3.05], "O31": [4.94, 8.17, 7.07], "O32": [1.84, 6.01, 9.26], "O33": [10.25, 10.26, 3.14], "O34": [4.23, 5.68, 8.46], "O35": [10.91, 2.48, 7.53], "O36": [5.1, 2.55, 6.89], "O37": [10.17, 9.68, 0.49], "O38": [9.34, 7.13, 9.93], "O39": [0.26, 6.91, 0.8], "O40": [6.67, 3.71, 5.25], "O41": [6.74, 1.2, 0.63], "O42": [2.88, 9.31, 10.65], "O43": [2.73, 1.71, 7.47], "O44": [11.11, 8.79, 5.41], "O45": [5.82, 2.89, 9.52], "O46": [7.45, 5.16, 7.65], "O47": [3.3, 1.69, 4.91], "O48": [8.9, 10.67, 8.82], "O49": [8.42, 9.99, 5.31], "O50": [7.3, 6.3, 1.31], "O51": [4.2, 1.84, 1.37], "O52": [4.95, 10.31, 0.23], "O53": [2.67, 10.22, 6.71], "O54": [0.58, 3.67, 9.79], "O55": [10.02, 5.3, 8.28], "O56": [1.89, 4.13, 7.5], "O57": [6.98, 10.3, 2.7], "O58": [10.8, 6.26, 3.55], "O59": [3.26, 3.32, 9.47], "O60": [7.68, 5.84, 3.73], "O61": [0.97, 5.72, 5.89], "O62": [1.43, 8.18, 2.59], "O63": [10.82, 11.07, 6.74], "O64": [1.62, 10.93, 4.31], "O65": [6.15, 3.85, 2.23], "O66": [8.93, 6.74, 6.02], "O67": [0.88, 9.55, 8.85], "O68": [3.35, 6.85, 1.35], "O69": [7.35, 7.69, 8.48], "O70": [3.64, 5.91, 5.79], "O71": [7.95, 9.17, 10.67], "O72": [3.68, 9.83, 2.31], "Ti73": [6.67, 10.25, 0.93], "Ti74": [4.72, 7.19, 5.14], "Ti75": [4.5, 4.93, 2.55], "Ti76": [3.33, 4.97, 10.17], "Ti77": [9.33, 1.34, 7.91], "Ti78": [10.54, 7.0, 5.12], "Ti79": [0.19, 1.1, 2.45], "Ti80": [3.29, 0.39, 0.86], "Ti81": [7.06, 7.41, 10.6], "Ti82": [7.59, 5.26, 5.56], "Ti83": [10.26, 8.7, 2.05], "Ti84": [9.67, 3.01, 10.75], "Ti85": [5.87, 6.61, 8.03], "Ti86": [2.47, 3.14, 3.86], "Ti87": [4.48, 9.92, 6.96], "Ti88": [1.69, 1.22, 5.97], "Ti89": [2.62, 5.83, 7.33], "Ti90": [1.63, 6.22, 1.99], "Ti91": [8.24, 2.57, 4.84], "Ti92": [4.11, 8.37, 0.59], "Ti93": [1.15, 9.03, 7.07], "Ti94": [7.24, 4.03, 9.18], "Ti95": [2.43, 9.41, 3.56], "Ti96": [5.74, 2.72, 0.76], "Ti97": [8.95, 6.79, 8.0], "Ti98": [1.48, 10.5, 10.35], "Ti99": [6.82, 10.24, 4.49], "Ti100": [10.8, 4.31, 6.84], "Ti101": [9.6, 9.2, 9.55], "Ti102": [10.9, 5.87, 10.48], "Ti103": [1.59, 2.42, 8.87], "Ti104": [4.44, 1.93, 8.4], "Ti105": [7.01, 7.44, 2.92], "Ti106": [10.11, 10.49, 5.02], "Ti107": [7.96, 4.62, 2.05], "As108": [5.2, 2.29, 5.07]}}, "gap_in_hse06_ev": 4.23, "gap_in_r2scan_ev": 2.96, "levels": [{"charges": "+1/0", "above_valence_edge_in_hse06_ev": 3.64, "below_conduction_edge_in_hse06_ev": 0.6, "above_valence_edge_in_r2scan_ev": 2.76}, {"charges": "0/−1", "above_valence_edge_in_hse06_ev": 2.24, "below_conduction_edge_in_hse06_ev": 1.99, "above_valence_edge_in_r2scan_ev": 1.41}, {"charges": "+1/−1", "above_valence_edge_in_hse06_ev": 2.94, "below_conduction_edge_in_hse06_ev": 1.29, "above_valence_edge_in_r2scan_ev": 2.09}], "vertical_levels": [{"from_charge": "0", "to_charge": "+1", "above_valence_edge_in_hse06_ev": 1.74, "below_conduction_edge_in_hse06_ev": 2.49}, {"from_charge": "0", "to_charge": "−1", "above_valence_edge_in_hse06_ev": 3.85, "below_conduction_edge_in_hse06_ev": 0.38}, {"from_charge": "−1", "to_charge": "0", "above_valence_edge_in_hse06_ev": 0.8, "below_conduction_edge_in_hse06_ev": 3.43}], "u_by_charge_in_hse06_ev": {"0": -1.39}, "states_in_hse06": [{"charge": "+1", "unpaired_electrons": 0, "lowest_of_the_charges_tried_at_fermi_levels": "below 2.94 eV", "formation_energy_in_r2scan_ev": 4.51, "correction_included_in_hse06_ev": 0.03, "bonds_of_the_added_As": "O at 1.72, O at 1.73, O at 1.74, O at 1.81, O at 1.88 Å", "unpaired_electrons_tried_in_either_method": [0], "starts": {"HSE06": 1, "r²SCAN": 7}, "largest_force_ev_per_angstrom": 0.031, "relaxed_positions_of_atoms_that_moved_over_0.15_angstrom": {"O2": [4.45, 3.8, 4.06], "O15": [6.45, 1.52, 4.47], "O18": [1.38, 2.87, 5.18], "O24": [5.31, 10.42, 5.67], "O26": [8.43, 3.37, 3.2], "O36": [5.07, 2.7, 6.74], "O47": [3.67, 1.73, 4.72], "O55": [10.02, 5.24, 8.13], "O68": [3.42, 6.83, 1.54], "Ti75": [4.47, 5.07, 2.46], "As108": [5.24, 2.6, 5.03]}}, {"charge": "0", "unpaired_electrons": 1, "carriers": "on or beside the defect", "formation_energy_in_r2scan_ev": 7.27, "bonds_of_the_added_As": "O at 1.76, O at 1.80, O at 1.82, O at 1.86 Å", "atoms_with_most_spin": [{"atom": "As108", "spin": 0.32}, {"atom": "O15", "spin": 0.21, "from_the_added_atom_angstrom": 1.9, "bonds": "As at 1.86, Ti at 2.01, Ti at 2.08 Å"}, {"atom": "O2", "spin": 0.13, "from_the_added_atom_angstrom": 1.8, "bonds": "As at 1.82, Ti at 2.00, Ti at 2.02 Å"}, {"atom": "O36", "spin": 0.12, "from_the_added_atom_angstrom": 1.8, "bonds": "Ti at 1.78, As at 1.80 Å"}], "unpaired_electrons_tried_in_either_method": [1], "starts": {"HSE06": 1, "r²SCAN": 13}, "largest_force_ev_per_angstrom": 0.044, "relaxed_positions_of_atoms_that_moved_over_0.15_angstrom": {"O2": [4.36, 3.62, 4.04], "O15": [6.8, 1.46, 4.44], "O20": [5.07, 11.12, 8.23], "O24": [5.34, 10.53, 5.56], "O36": [5.12, 2.77, 6.83], "O47": [3.1, 1.61, 4.81], "Ti91": [8.39, 2.62, 4.84], "As108": [5.43, 2.57, 5.07]}}, {"charge": "−1", "unpaired_electrons": 0, "carriers": "on or beside the defect", "lowest_of_the_charges_tried_at_fermi_levels": "above 2.94 eV", "formation_energy_in_r2scan_ev": 8.68, "correction_included_in_hse06_ev": 0.03, "bonds_of_the_added_As": "O at 1.81, O at 1.81, O at 1.82 Å", "unpaired_electrons_tried_in_either_method": [0, 2], "starts": {"HSE06": 1, "r²SCAN": 17}, "largest_force_ev_per_angstrom": 0.025, "relaxed_positions_of_atoms_that_moved_over_0.15_angstrom": {"O2": [4.32, 3.73, 4.2], "O8": [6.4, 8.25, 4.45], "O13": [9.92, 1.47, 4.39], "O15": [7.21, 1.21, 4.17], "O20": [5.09, 11.24, 8.12], "O24": [5.5, 10.51, 5.51], "O36": [4.93, 3.04, 6.91], "O41": [6.7, 1.15, 0.77], "O47": [3.06, 1.65, 4.83], "O49": [8.56, 9.84, 5.33], "O57": [7.01, 9.94, 2.67], "O64": [1.64, 10.77, 4.2], "O68": [3.23, 6.85, 1.07], "O72": [3.71, 9.77, 2.18], "Ti91": [8.38, 2.49, 4.75], "Ti99": [7.0, 10.27, 4.49], "Ti104": [4.42, 2.11, 8.33], "As108": [5.3, 2.57, 5.19]}}]}